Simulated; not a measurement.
{"formula": "ZnGeN2", "space_group": "Pna2_1", "property": "point defect", "of": {"defect": "Al on Zn's site"}, "method": {"name": "r²SCAN supercell at one k-point, searched from several starting structures in PBEsol, corrected for its size, and set against HSE06's band edges", "program": "VASP 6.6.1, with our DFT code for the band edges and the permittivity, and pydefect 0.10.1 for the correction", "known_error": "Twenty donors' levels were 0.15 eV from measured ones on average, but the seven deeper than 0.1 eV were 0.4 off and the worst 1.4; formation energies were 0.5 eV off for Schottky and Frenkel pairs, nearly all in halides, and a like calculation of neutral oxygen vacancies was 0.8 eV off."}, "notes": ["Charges from +1 to −1 were calculated, in a supercell of 64 atoms whose images lie 9.9 Å apart. There, at one k-point, VASP relaxed seven defect structures with PBEsol, and then, with r²SCAN, the best at each charge that the defect held. A relaxation stops, often at its first step in the second functional, once it is predicted to gain under 4 meV more in the first or 8 meV in the second, and that gain is counted. One that runs out of steps may have up to 50 meV left. The size correction (after Kumagai and Oba) uses a static permittivity of 9.6 to 10.5 by axis.", "A DX centre isn't ruled out, since the search has missed that deep state of charge −1 in other such donors. Only the nearest neighbours are listed, so longer bonds may be left out. HSE06 often makes so wide a gap too narrow, by a few tenths of an eV or, in the widest, by over 2 eV, so levels may lie further from one edge or both than is given, and one just inside the true gap may be missed. The edges' error also passes into the formation energies of charged states, and of those with a shallow or localised carrier.", "The remaining notes are on the crystal's structure and ground state.", "The gap in r²SCAN is typically 20 to 30% too narrow, by our tests."], "caution": "Some of these results are doubtful; see the notes after them.", "values": {"host_band_gap_eV": 3.25, "stable_charges": [1, 0], "transition_levels": [{"charges": "+1/0", "above_valence_band_eV": 3.22, "below_conduction_band_eV": 0.03, "kind": "shallow donor"}], "formation_energy_with_fermi_level_at_valence_band_top_eV": {"+1": -1.73, "0": 1.5}, "formation_energy_with_fermi_level_in_mid_gap_eV": -0.1, "growth_for_these_energies": {"chemical_potentials_from_elements_at_0_K_eV": {"Al": -2.59, "Zn": 0.0}, "in_equilibrium_with": ["elemental Ge", "elemental Zn", "solid AlN from the Materials Project"]}}, "structure": {"cell": {"a": 5.447, "b": 6.425, "c": 5.187}, "sites": [["Zn", "4a", 0.0837, 0.1245, 0], ["Ge", "4a", 0.0766, 0.6254, 0.0009], ["N", "4a", 0.0661, 0.61, 0.3596], ["N", "4a", 0.0979, 0.1403, 0.393]], "relaxed_in": "r²SCAN", "starting_structure": "a measured one from the Crystallography Open Database"}, "ground_state": {"method": "r²SCAN", "program": "our DFT code", "energy_above_hull_meV_per_atom": 0, "magnetic_order": "none"}, "notes_on_the_results": {"notes": ["Aligned by the mean electrostatic potential, HSE06's valence-band top lies 0.63 eV below r²SCAN's, and its conduction-band bottom 0.28 eV above r²SCAN's, whose gap is 2.34 eV with the supercell's settings. Unless it is said below, a deep level stays put while those edges move, so its depth changes by that edge's shift.", "The level (+1/0) is shallow: no deeper state of its electron was found by a search that began in PBEsol, and a hydrogen-like model with a calculated band mass of 0.21 free-electron masses binds it by roughly 0.028 eV.", "At a charge of +1, it has 4 N at 1.92 Å, where Zn had 4 N at 2.04 Å.", "By these energies the crystal can't form from N₂ at 1000 K and 1 bar (−1.03 eV for N), so the growth that needs the least of that gas is taken, whether or not it is the best.", "With the Fermi level less than 1.73 eV above the valence-band top its energy is below zero, so it would form until it had pushed the Fermi level back."]}, "run_times": {"this_property": ["Our DFT code, r²SCAN single point (16 atoms, 54 k-points): 8 s on 4 vCPUs (AMD EPYC).", "Our DFT code, HSE06 single point (16 atoms, 54 k-points): 57 s on 16 vCPUs (Intel Xeon).", "Our DFT code, r²SCAN single point with band energies (16 atoms, 108 k-points, bands at 4 k-points): 30 s on 4 vCPUs (Intel Xeon).", "Our DFT code, r²SCAN DFPT Γ-point phonons, permittivity and Born charges with their ground state (16 atoms, 96 k-points, 800-point k-mesh for the field's response in a reduced basis): 14 min on 16 vCPUs (AMD EPYC).", "pydefect, finite-size charge corrections, 7 runs: 2 s each on 4 vCPUs (AMD EPYC), summing to 14 s.", "Its runs, timed or not, include those on the perfect crystal, and any on an element, but not those behind its hull of competing phases."]}}